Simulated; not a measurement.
{"formula": "Fe5Ir7", "space_group": "Cmmm", "property": "magnetic moments under pressure", "method": {"name": "r²SCAN, from cells of slightly less and more volume with the shape and atoms relaxed, at 0 K", "program": "dft", "known_error": "In our tests of r²SCAN on three strongly magnetic metals, the net moment's fall with pressure was within 12% of the measured one in two of them, but three times too small in YFe₂, and in 29 crystals whose d ln m/d ln V was 1 or more, another meta-GGA found no magnetic order in half, and typically differed by a factor of two in the rest."}, "notes": ["The values leave out spin–orbit coupling.", "The remaining notes are on the crystal's structure and ground state.", "r²SCAN puts the magnetic metals Cr, Fe and Co too low in energy beside many of their compounds, so one that has been made can seem unstable, most of all where that element is among its competing phases.", "r²SCAN can give a metal moments that are too large, or that the real one lacks, and can choose the wrong order."], "structure": {"cell": {"a": 5.392, "b": 15.93, "c": 3.744}, "sites": [["Fe", "2a", 0, 0, 0], ["Fe", "4f", 0.25, 0.25, 0.5], ["Fe", "4i", 0, 0.1659, 0], ["Ir", "2b", 0.5, 0, 0], ["Ir", "4i", 0, 0.3269, 0], ["Ir", "8q", 0.2461, 0.0867, 0.5]], "relaxed_in": "r²SCAN", "starting_structure": "a calculated one from the Alexandria database"}, "values": {"log_moment_slope_with_log_volume": 0.94, "hydrostatic_bulk_modulus_GPa": 261}, "ground_state": {"method": "r²SCAN", "program": "dft", "energy_above_hull_meV_per_atom": 112, "magnetic_order": "ferrimagnetic"}, "notes_on_the_results": {"notes": ["With 2% less and more volume (steps of 0.02 in ln V), and the shape and atoms relaxed, in the same magnetic order, the pressure changes by +5.46 and −4.97 GPa, which is a bulk modulus of 261 GPa. Each 1% of volume changes a by 0.34%, b by 0.33% and c by 0.34%.", "The integral of the spin density's size, which is 1.46 μB per atom, changes by −1.93% when squeezed and by +1.82% when stretched, so d ln m/d ln V is 0.94. The net moment changes by −0.071 and +0.075 μB per formula unit."]}, "run_times": {"this_property": ["r²SCAN relaxation in a fixed cell, 8 runs (12 atoms, 560 k-points, spin-polarised): from 34 s (3 steps) to 76 s (2 steps) on 16 vCPUs (Intel Xeon), summing to 6.3 min."]}}